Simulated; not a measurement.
{"formula": "Au8Ga", "space_group": "Immm", "property": "relaxed structure and formation energy", "method": {"name": "r²SCAN", "program": "dft", "known_error": "On alloys and other crystals with few anions or none in our tests, it missed measured formation enthalpies by 0.05 eV per atom and volumes by 1.5% on average. Its competing phases and elements may have used any of our builds. Put on one zero, their energies agreed within 0.13 meV per atom in nine of ten, but about one magnetic run in fifty ended in another state."}, "notes": ["The values with spin–orbit coupling rest on a further run, with no atom moved. All the others leave it out.", "The hull is built from a list of measured and predicted phases of these elements, in the same method. Most of those were relaxed by a learned potential and then loosely by DFT, which in a few left the potential's cell as it was.", "In our tests the cohesive energies of 22 transition metals missed by 0.4 eV per atom on average, and a compound carries its elements' errors in proportion.", "The states at the Fermi level are averaged over about 0.1 eV.", "A label such as Au1 counts that element's sites, in the structure's order.", "The formation energy is relative to fcc Au and α-Ga."], "values": {"formation_energy_eV_per_atom": -0.017, "energy_above_hull_meV_per_atom": 35, "cohesive_energy_eV_per_atom": 3.37, "band_gap_eV": 0.0, "states_at_fermi_level_per_eV_per_atom": 0.29, "unenhanced_sommerfeld_coefficient_mJ_per_K2_per_mol_of_atoms": 0.7, "density_g_per_cm3": 17.5, "volume_Å3_per_atom": 17.35, "magnetic_order": "none", "formation_energy_with_spin_orbit_eV_per_atom": -0.018, "band_gap_with_spin_orbit_eV": 0.0, "states_at_fermi_level_with_spin_orbit_per_eV_per_atom": 0.3, "dimensions_of_bonding": 3, "is_polar": false, "nearest_neighbours_Å": {"Au–Au": 2.84, "Au–Ga": 2.87}, "neighbours": {"Au1": "1 Ga at 2.87 Å and 11 Au at 2.89 to 2.96 Å [cuboctahedron]", "Au2": "11 Au at 2.89 to 2.97 Å and 1 Ga at 2.91 Å [cuboctahedron]", "Au3": "10 Au at 2.84 to 2.96 Å and 2 Ga at 2.87 Å [cuboctahedron]", "Ga": "12 Au (10 at 2.87 and 2 at 2.91 Å) [cuboctahedron]"}, "lowest_mixture_of_other_formulas": [{"formula": "Au", "share_of_atoms": 0.722}, {"formula": "Au3Ga2", "space_group": "Pnma", "share_of_atoms": 0.278, "formation_energy_eV_per_atom": -0.187, "structure_is_from": "Alexandria"}], "energy_above_that_mixture_meV_per_atom": 35}, "structure": {"cell": {"a": 4.083, "b": 8.696, "c": 8.794}, "sites": [["Au", "4g", 0, 0.3302, 0], ["Au", "4i", 0, 0, 0.3311], ["Au", "8l", 0, 0.3367, 0.3369], ["Ga", "2a", 0, 0, 0]], "relaxed_in": "r²SCAN", "before_relaxation": {"source": "a calculated one from the Alexandria database", "space_group": "C2/m", "cell": {"a": 9.589, "b": 8.736, "c": 4.224, "beta": 114.13}, "sites": [["Au", "4g", 0, 0.3305, 0], ["Au", "4i", 0.3304, 0, 0.3308], ["Au", "8j", 0.1641, 0.1642, 0.6665], ["Ga", "2a", 0, 0, 0]]}}, "notes_on_the_results": {"notes": ["DFT reaches this structure both by itself and after a learned potential has taken the relaxation's first steps. No distortion of lower symmetry was looked for, except any that an order of spins or orbitals brings, so the crystal may be unstable against one.", "The crystal's relaxation began in space group C2/m with 9 atoms in the primitive cell, and ended within 0.03 Å of the higher symmetry of space group Immm.", "Another structure of this formula, one from Alexandria in space group C2/m, lies 6 meV per atom above the crystal.", "No lower state came from starting with parallel spins."]}, "run_times": {"relaxation_and_ground_state": ["The learned potential PET-MAD, first guess at the structure, which DFT may not use (9 atoms): 11 s on 4 vCPUs (Intel Xeon).", "r²SCAN single point, 5 runs (9 atoms): from 15 s (192 k-points, light settings) to 46 s (75 k-points, spin-polarised) on 4 vCPUs, summing to 2.3 min.", "r²SCAN relaxation, 5 runs (9 atoms): from 14 s (81 k-points, 8 steps) to 66 s (288 k-points, 4 steps) on 4 vCPUs, summing to 3.8 min.", "r²SCAN relaxation (9 atoms, 288 k-points, 8 steps): 34 s on 16 vCPUs (AMD EPYC).", "r²SCAN single point with band energies (9 atoms, 288 k-points, bands at 366 k-points): 18 s on 16 vCPUs (AMD EPYC).", "r²SCAN single point with density of states (9 atoms, 147 k-points, 1,176-point k-mesh for the density of states): 22 s on 4 vCPUs (AMD EPYC 9R45).", "r²SCAN+SOC single point with density of states (9 atoms, 147 k-points, 1,176-point k-mesh for the density of states): 27 s on 16 vCPUs (AMD EPYC).", "Together these used 47 vCPU-minutes."]}}